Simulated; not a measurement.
{"formula": "Mo3Sn", "space_group": "Pm-3n", "property": "Bader charges", "method": {"name": "r²SCAN, with Bader's analysis of the density", "program": "our DFT code", "known_error": "In our tests on over 100 crystals, our DFT code's and VASP's mean charges of an element differed by 0.01 e in the median, and by about 0.3 e at most, in perchlorates, where our DFT code's match a calculation with all the electrons."}, "notes": ["A Bader charge is not an oxidation state: in a salt it's usually smaller, and in an alloy it also counts how the atoms share the space.", "Our own script averages the atoms' charges, and gives any maximum of the density on a bond between two like atoms of a non-metal or metalloid to those atoms.", "Electrons between the atoms, as in an electride, count as an atom's unless the density has a maximum there.", "The values leave out spin–orbit coupling.", "The remaining notes are on the crystal's structure and ground state.", "r²SCAN puts grey tin, the reference for Sn, about 0.1 eV per atom too far below white tin, the metal (against the real difference in Mehl et al., arXiv:2010.07168). So a metal's formation energy can be about 0.1 eV too high for each Sn atom, as our fit to measured intermetallics also finds, with a wide scatter. That changes its energy above the hull only where elemental Sn is a competing phase."], "structure": {"cell": {"a": 5.093}, "sites": [["Mo", "6c", 0.25, 0, 0.5], ["Sn", "2a", 0, 0, 0]], "relaxed_in": "r²SCAN", "starting_structure": "a calculated one from the Materials Project"}, "values": {"mean_charges_e": {"Mo": 0.1, "Sn": -0.29}, "mean_basin_volumes_Å3": {"Mo": 16.1, "Sn": 17.7}}, "ground_state": {"method": "r²SCAN", "program": "our DFT code", "energy_above_hull_meV_per_atom": 55, "magnetic_order": "none"}, "run_times": {"this_property": ["Our DFT code, r²SCAN single point with Bader charges (8 atoms, 686 k-points): 18 s on 4 vCPUs (Intel Xeon)."]}}